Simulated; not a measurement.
{"formula": "CoAlF5", "space_group": "C2/m", "property": "magnetic ordering temperature, exchange couplings and magnons", "method": {"name": "r²SCAN+U (U = 2.3 eV on Co) fit to collinear orders' energies, with a classical Monte Carlo", "program": "The DFT code and UppASD 6.0.2", "known_error": "On oxides and fluorides with a U it was mostly too low, and came within a quarter of the measured ordering temperature for 7 of 9 in our first test but only 1 of 11 in a second, where it gave 0.1 to 2 times the measured one, and it was far too high for a ferromagnetic iodide."}, "notes": ["The couplings are from the energies of collinear orders, with the relaxed crystal held. 16 runs were made, in cells of up to 28 atoms. The k-meshes have 30 to 60 points.", "The magnons are from linear spin-wave theory without anisotropy.", "The Curie–Weiss temperature is much rougher than an ordering temperature, and can have the wrong sign where couplings compete.", "A coupling's neighbours are the number of such pairs that an atom of its first site has, on average.", "With the same couplings, quantum spins S would have mean-field and Curie–Weiss temperatures (S + 1)/S times as large as these classical ones.", "With a U the couplings and magnons may still be too strong. Classical spins order too low, which can hide that in the temperature.", "The remaining notes are on the crystal's structure and ground state.", "The crystal's structure is within 0.1 Å of space group Immm.", "In our tests on five chlorides and bromides, the gap in r²SCAN with a U was up to 1.5 eV too narrow. We have tested no fluoride, whose gap may be several eV too narrow.", "r²SCAN+U can choose the wrong magnetic order, or give one to a crystal that really has none.", "With a U, an order of the d orbitals can distort a crystal far more than it really does."], "caution": "The crystal's structure or ground state is in some doubt; see the notes after the results.", "values": {"neel_temperature_K": 3.8, "mean_field_temperature_K": 12, "curie_weiss_temperature_K": -12, "model_keeps_the_order": true, "magnon_bandwidth_meV": 2.0, "fastest_magnon_speed_km_per_s": 1.1, "slowest_magnon_speed_km_per_s": 0.24, "mean_spins_with_what_they_induce_μB": {"Co": 3.0}, "chief_couplings": [{"pair": "Co–Co", "distance_Å": 3.53, "neighbours": 2, "spins": "opposed", "J_meV": -1.41}, {"pair": "Co–Co", "distance_Å": 5.13, "neighbours": 4, "spins": "parallel", "J_meV": -0.02}, {"pair": "Co–Co", "distance_Å": 5.17, "neighbours": 4, "spins": "opposed", "J_meV": -0.06}]}, "structure": {"cell": {"a": 8.196, "b": 6.183, "c": 3.532, "beta": 114.7}, "sites": [["Co", "2a", 0, 0, 0], ["Al", "2d", 0, 0.5, 0.5], ["F", "2b", 0, 0.5, 0], ["F", "4h", 0, 0.2049, 0.5], ["F", "4i", 0.2604, 0, 0.2678]], "relaxed_in": "r²SCAN+U (U = 2.3 eV on Co)", "starting_structure": "a calculated one from the Materials Project"}, "ground_state": {"method": "r²SCAN+U", "program": "dft", "energy_above_hull_meV_per_atom": 54, "magnetic_order": "antiferromagnetic"}, "notes_on_the_results": {"notes": ["They are fitted to E = −Σ J e·e over pairs of unit vectors, so a positive J favours parallel spins. There are 7 couplings, out to 7.2 Å, which take in those of longer bonds. Of the couplings, 4 are too small to tell from none, and taken as none. The fit has no separate term for one bond within that reach. The fit misses the energies by 0.01 meV per spin, where those energies span 3.1 meV per spin.", "All of one atom's couplings add up to: Co +3.00 meV. In such a sum each counts as positive where it favours this order. In the model, parallel spins lie 3.1 meV per spin above this order, with the structure held.", "In the model this order is stable against every small turn, so no spiral, canting or other order lies lower.", "The remaining notes are on the crystal's structure and ground state.", "The crystal's relaxation began in space group Immm with 7 atoms in the primitive cell, and didn't keep that symmetry.", "Another structure of this formula, one built by analogy in space group Cmcm, lies 14 meV per atom below the crystal."]}, "run_times": {"this_property": ["r²SCAN+U single point, 2 runs (14 atoms, 60 k-points, spin-polarised): 11 to 14 s each on 4 vCPUs (AMD EPYC).", "r²SCAN+U single point, 14 runs (28 atoms, 30 k-points, spin-polarised): 9 to 14 s each on 16 vCPUs (AMD EPYC), summing to 2.6 min.", "UppASD, classical Heisenberg Monte Carlo temperature scan with the model's ground state and spin waves (2 spins and 10 couplings per cell, supercells of some thousands of spins): 17 s on 16 vCPUs (Intel Xeon).", "Together these used 47 vCPU-minutes."]}}